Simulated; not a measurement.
{"formula": "GaSb", "space_group": "P6_3mc", "property": "point defect", "of": {"defect": "Si on Ga's site"}, "method": {"name": "HSE06 supercell at one k-point, with the atoms held where r²SCAN+rVV10 left them after a search in PBEsol, and corrected for its size", "program": "VASP 6.6.1, with our DFT code for the band gap and the permittivities, and pydefect 0.10.1 for the correction"}, "notes": ["Charges from +1 to −1 were calculated, in a supercell of 48 atoms whose images lie 11.2 Å apart. There, at one mean-value k-point, away from Γ, VASP relaxed twelve defect structures with PBEsol, and then, with r²SCAN+rVV10, the best at each charge that the defect held. A relaxation stops, often at its first step in the second functional, once it is predicted to gain under 4 meV more in the first or 8 meV in the second, and that gain is counted. One that runs out of steps may have up to 50 meV left. The size correction (after Kumagai and Oba) uses a static permittivity of 14.8 to 15.3 by axis. Across a direct gap of only 0.45 eV that permittivity may be too large, and so the correction too small.", "Only the nearest neighbours are listed, so longer bonds may be left out.", "A shallow level's depth isn't the hybrid's own, since the model takes its mass and permittivity from the study in r²SCAN.", "The remaining notes are on the crystal's structure and ground state.", "The ground state's two gaps alone don't show whether spin–orbit coupling has inverted the bands.", "With spin–orbit coupling a gap in r²SCAN+rVV10 is usually too narrow, unless the bands are inverted, so it needn't be nearer the real one than the gap without."], "caution": "The crystal's structure or ground state is in some doubt; see the notes after the results.", "structure": {"cell": {"a": 4.301, "c": 7.094}, "sites": [["Ga", "2b", "1/3", "2/3", 0], ["Sb", "2b", "1/3", "2/3", 0.3737]], "relaxed_in": "r²SCAN+rVV10", "starting_structure": "a calculated one from the Materials Project"}, "values": {"host_band_gap_eV": 0.74, "stable_charges": [1, 0], "transition_levels": [{"charges": "+1/0", "above_valence_band_eV": 0.74, "below_conduction_band_eV": 0.0, "kind": "shallow donor"}]}, "ground_state": {"method": "r²SCAN+rVV10", "program": "our DFT code", "energy_above_hull_meV_per_atom": 12, "magnetic_order": "none"}, "notes_on_the_results": {"notes": ["VASP then ran HSE06 on three of the defect's structures and on the perfect cell, with the atoms held. Those are the states that were stable in r²SCAN or might become so, and the hybrid hasn't tested any other charge. The valence-band top is the perfect cell's highest level, moved by r²SCAN's step from its k-point to the true top, and the gap of 0.7 eV is HSE06's by our DFT code. These values leave out spin–orbit coupling, which narrows the ground state's gap by 0.23 eV.", "As the Fermi level rises through the gap, the defect's charge goes from +1 to 0. (+1/0) is shallow: no deeper state of its electron was found, and a hydrogen-like model with a calculated band mass of 0.1 free-electron masses binds it by under 0.01 eV. No negative state was found to be stable in the gap (though the crossing (+1/−1) lies only 0.31 eV inside the conduction band).", "Counting from the valence-band top, the study from r²SCAN+rVV10's energies, in the same gap, has (+1/0) shallow, under 0.01 eV from the conduction-band bottom by a hydrogen-like model.", "At a charge of +1, it has 4 Sb at 2.61 Å, where Ga had 4 Sb at 2.64 Å.", "The remaining notes are on the crystal's structure and ground state.", "The crystal lies 12 meV per atom above another structure of this formula, one from the Materials Project in space group F-43m.", "In r²SCAN+rVV10, a gap as narrow as this crystal's is often half the real one, or less."], "on_the_method": {"known_error": "Twenty donors' levels were 0.13 eV from measured ones on average, but the eight deeper than 0.1 eV were 0.3 off and the worst 1.2."}}, "run_times": {"this_property": ["Our DFT code, r²SCAN single point, 2 runs (4 atoms): 6 s (108 k-points) and 9 s (486 k-points) on 4 vCPUs.", "Our DFT code, r²SCAN single point with band energies, 2 runs (4 atoms, 245 k-points): 7 s (bands at 15 k-points) and 12 s (bands at 112 k-points) on 4 vCPUs (Intel Xeon).", "Our DFT code, HSE06 single point with band energies (4 atoms, 196 k-points, bands at 2 k-points): 27 s on 16 vCPUs (AMD EPYC).", "Our DFT code, r²SCAN single point with band energies (4 atoms, 196 k-points, bands at 4 k-points): 6 s on 4 vCPUs (AMD EPYC).", "Our DFT code, r²SCAN DFPT Γ-point phonons, permittivity and Born charges with their ground state (4 atoms, 486 k-points, 1,568-point k-mesh for the density and further k-points of its own for the field's response): 68 s on 16 vCPUs (AMD EPYC).", "pydefect, finite-size charge corrections, 13 runs: 2 to 3 s each on 4 vCPUs, summing to 29 s.", "Its runs, timed or not, include those on the perfect crystal, and the semilocal search for the defect's structures."]}}